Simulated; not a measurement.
{"formula": "Y6BiTe5", "space_group": "C2/m", "property": "Bader charges", "method": {"name": "r²SCAN+rVV10, with Bader's analysis of the density", "program": "our DFT code", "known_error": "In our tests on over 100 crystals, our DFT code's and VASP's mean charges of an element differed by 0.01 e in the median, and by about 0.3 e at most, in perchlorates, where our DFT code's match a calculation with all the electrons."}, "notes": ["A Bader charge is not an oxidation state: in a salt it's usually smaller, and in an alloy it also counts how the atoms share the space.", "Our own script averages the atoms' charges, and gives any maximum of the density on a bond between two like atoms of a non-metal or metalloid to those atoms.", "Electrons between the atoms, as in an electride, count as an atom's unless the density has a maximum there.", "The values leave out spin–orbit coupling."], "structure": {"cell": {"a": 7.567, "b": 13.097, "c": 7.525, "beta": 109.57}, "sites": [["Y", "4i", 0.2501, 0, 0.7477], ["Y", "8j", 0.2498, 0.3336, 0.7485], ["Bi", "2a", 0, 0, 0], ["Te", "2d", 0, 0.5, 0.5], ["Te", "4g", 0, 0.3332, 0], ["Te", "4h", 0, 0.1667, 0.5]], "relaxed_in": "r²SCAN+rVV10", "starting_structure": "a calculated one from the Alexandria database"}, "values": {"mean_charges_e": {"Y": 1.64, "Bi": -1.81, "Te": -1.61}, "mean_basin_volumes_Å3": {"Y": 17.3, "Bi": 43.1, "Te": 40.9}}, "ground_state": {"method": "r²SCAN+rVV10", "program": "our DFT code", "energy_above_hull_meV_per_atom": 25, "magnetic_order": "none"}, "run_times": {"this_property": ["Our DFT code, r²SCAN+rVV10 single point with Bader charges (12 atoms, 294 k-points): 26 s on 16 vCPUs (AMD EPYC)."]}}